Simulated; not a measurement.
{"formula": "In2O3", "space_group": "Ia-3", "property": "barrier to an ion's migration", "of": {"ion": "O", "charge": -2, "mechanism": "vacancy", "path": "the easiest"}, "method": {"name": "HSE06 in a supercell, on paths from nudged elastic bands in the learned potential PET-MAD", "program": "The DFT code, with UPET 0.3.1 and ASE 3.30 for the paths", "known_error": "In our tests on 21 barriers of charged defects in insulators, nearly all of them vacancies, HSE06 missed the measured one by 0.16 eV on average and was too low in 17, where r²SCAN missed by 0.13 eV."}, "notes": ["The barrier is the least energy, above the lowest form of one isolated vacancy, at which the hops that were found join into an endless path. The energy to make the vacancy, its binding to other defects, and zero-point motion are left out.", "The supercell has 80 atoms and repeats every 10.2 Å, with the crystal's lattice held. The vacancy is made by removing O²⁻, against a uniform background charge, so no polaron goes with it. The lattice is r²SCAN's, and HSE06's own could give another barrier. The potential has no notion of charge, so its own energies may be those of another charge.", "The potential's own values and the size corrections come from structures that the learned potential PET-MAD relaxed and DFT didn't. The potential was trained on r²SCAN, and has no notion of charge.", "Each energy has its own size correction, for the strain between the defect and its periodic copies, which the potential finds in a cell of 320 atoms. By a sum over point charges, the charge's interaction with its copies makes the barrier too high by about 0.5 eV divided by the static permittivity, which wasn't calculated.", "HSE06 samples the supercell's whole zone with one special k-point.", "Fixed settings of the search for hops, unless a run says otherwise: BFGS relaxes the defect's forms to 0.015 eV/Å or for 150 steps, whichever comes first. A band starts with 5 to 9 images between its ends, and has springs of 1 eV/Å² and the improved tangent. FIRE moves it to 0.3 eV/Å or for 25 steps, and then, with its top image climbing and looser limits for the others, to 0.04 eV/Å or for 80 steps. A band that passes a resting place is split there. A top image that hasn't settled is then moved on its own, by BFGS. A hop is given up if its ends relax to other places, if over 0.12 eV/Å is left on its top image, or if an atom jumps over 2.2 Å between images. In a larger cell BFGS relaxes each form and saddle to 0.01 eV/Å or for 110 steps, with a saddle kept from moving along its band. Any band still running 120 minutes into the search is stopped, and so is any relaxation at 180 minutes.", "Fixed settings of DFT's correction of a hop: it takes up to 10 quasi-Newton steps, which start from the potential's force constants and move no atom over 0.2 Å. They end once the next is predicted to change the energy by under 0.02 eV, or 0.06 after the last that is allowed, and that change is added. A saddle whose first forces reach 0.15 eV/Å (rms) is also tested by a step off it, if any step is left. HSE06 takes its own such steps after the semilocal functional's, from that one's geometry and force constants wherever it has settled the cell.", "The remaining notes are on the crystal's structure and ground state.", "The gap of an oxide of Zn, Cd, In or tetravalent Sn in r²SCAN is often half the real one."], "caution": "Some of these results are doubtful; see the notes after them.", "structure": {"cell": {"a": 10.158}, "sites": [["In", "8a", 0, 0, 0], ["In", "24d", 0.2839, 0, 0.25], ["O", "48e", 0.0954, 0.1402, 0.6321]], "relaxed_in": "r²SCAN", "starting_structure": "a measured one from the Crystallography Open Database"}, "values": {"barrier_eV": 0.81, "path_crosses_the_crystal": "in all three directions", "hops_calculated_in_DFT": [{"between": "two O sites", "length_Å": 2.81, "saddle_above_the_lowest_form_eV": 0.81}], "neighbours_of_the_moving_ion": {"at_the_limiting_saddle": "2 In at 2.00 Å and 3 O at 2.68 to 3.13 Å", "nearest_other_atom_there": "In at 2.95 Å", "nearest_In_there_had_they_not_moved": "1.80 Å", "nearest_In_when_it_is_on_its_lattice_site": "4 at 2.14 to 2.23 Å"}, "size_correction_in_the_barrier_eV": -0.06, "by_the_learned_potential_alone": {"barrier_eV": 0.92, "energies_along_the_limiting_hop_without_size_correction_eV": [0.0, 0.25, 0.67, 0.98, 0.76, 0.32, 0.01], "limiting_hop_bows_by_Å": 0.5}}, "ground_state": {"method": "r²SCAN", "program": "dft", "energy_above_hull_meV_per_atom": 0, "magnetic_order": "none"}, "notes_on_the_results": {"notes": ["The path also needs 1 other kind of hop, with a lower saddle, which this calculation left to the potential.", "For comparison, r²SCAN by the DFT code puts the limiting saddle 0.86 eV above the same form of the vacancy, with the same correction for the cell's size, where HSE06 has 0.81. The semilocal functional's forces were already small for the vacancy and the saddle, which it left as the potential had relaxed them.", "On the vacancy as the potential had relaxed it, HSE06 found forces of 0.09 eV/Å (rms), and took 1 step, which moved atoms by up to 0.04 Å. On the saddle as the potential had relaxed it, HSE06 found forces of 0.10 eV/Å (rms), and took 1 step, which moved atoms by up to 0.07 Å.", "In the supercell the potential has 0.98 eV for the saddle that limits its own easiest path, and on the same structures, with no atom moved, a second potential, PET-OMat, has 0.96 eV.", "The search follows a limited number of forms and hops, and can miss a lower path. Of 7 candidate hops, 5 were followed to a saddle."]}, "run_times": {"this_property": ["HSE06 single point, 5 runs: from 19 s (40 atoms, 2×2×2 k-mesh) to 48 s (79 atoms, 1 k-point, charged cell) on 16 vCPUs (AMD EPYC), summing to 3.1 min.", "r²SCAN single point, 3 runs: from 7 s (40 atoms, 2×2×2 k-mesh) to 38 s (79 atoms, 1 k-point, charged cell) on 4 vCPUs, summing to 83 s.", "The learned potential PET-MAD, relaxations and nudged elastic bands for a vacancy's hops (79 atoms, at least 5 paths, minima and saddles relaxed again with 319 atoms): 8.3 min on 16 vCPUs (AMD EPYC).", "The learned potential PET-MAD, finite-difference Hessian to precondition DFT's steps, 2 runs (79 atoms): 77 to 78 s each on 4 vCPUs (AMD EPYC).", "Together these used 3.3 vCPU-hours."]}}